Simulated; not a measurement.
{"formula": "LaCrGe3", "space_group": "P6_3/mmc", "property": "plasma frequency and Fermi velocity", "method": {"name": "r²SCAN", "program": "The DFT code and BoltzTraP2 26.3.1", "known_error": "In our tests on 28 metals, its plasma frequencies missed the measured ones by 13% in the median and were mostly too high, most of all in the magnets Fe and FeSn, at 1.7 and 2.6 times the measured."}, "notes": ["BoltzTraP2 interpolated the bands from 288 irreducible k-points. The sums over the Fermi surface are at 300 K, without spin–orbit coupling. The plasma frequency is Drude's, unscreened. All electrons are taken to have one mean free path λ, which isn't calculated. Correlations that make electrons heavier are left out.", "These are the figures of the magnetic order that is given, and can change much with that order.", "The remaining notes are on the crystal's structure and ground state.", "r²SCAN puts the magnetic metals Cr, Fe and Co too low in energy beside many of their compounds, so one that has been made can seem unstable, most of all where that element is among its competing phases.", "r²SCAN can give a metal moments that are too large, or that the real one lacks, and can choose the wrong order."], "caution": "The crystal's structure or ground state is in some doubt; see the notes after the results.", "structure": {"cell": {"a": 6.199, "c": 5.958}, "sites": [["La", "2c", "1/3", "2/3", 0.25], ["Cr", "2a", 0, 0, 0], ["Ge", "6h", 0.8044, 0.6088, 0.25]], "relaxed_in": "r²SCAN", "starting_structure": "a measured one from the Crystallography Open Database"}, "values": {"plasma_frequency_eV": 2.08, "rms_fermi_velocity_1e5_m_per_s": 3.63, "resistivity_times_mean_free_path_1e-16_ohm_m2": 45.6, "lowest_plasma_frequency_eV": 1.39, "highest_plasma_frequency_eV": 2.35, "resistivity_times_mean_free_path_along_best_axis_1e-16_ohm_m2": 36.5, "resistivity_times_mean_free_path_along_worst_axis_1e-16_ohm_m2": 91.0}, "ground_state": {"method": "r²SCAN", "program": "dft", "energy_above_hull_meV_per_atom": 4, "magnetic_order": "antiferromagnetic"}, "notes_on_the_results": {"notes": ["The plasma frequency is 2.35 eV in the ab plane and 1.39 along c, with a root mean square of 2.08.", "The resistivity times λ is 36.5 × 10⁻¹⁶ Ω m² in the ab plane and 91.0 along c, with a harmonic mean of 45.6.", "The remaining notes are on the crystal's structure and ground state.", "In its magnetic order, a distortion shifts atoms by up to 0.01 Å, which is averaged out in the structure that is given."]}, "run_times": {"this_property": ["r²SCAN single point with band energies, 7 runs (20 atoms, 320 k-points, spin-polarised): from 37 s (bands at 30 k-points) to 8.9 min (bands at 320 k-points) on 16 vCPUs, summing to 23 min.", "BoltzTraP2, band interpolation and Boltzmann transport, 4 runs (20 atoms): from 3 s (12 bands, 30 irreducible k-points) to 4 s (14 bands, 288 irreducible k-points) on 4 vCPUs (Intel Xeon), summing to 14 s.", "Together these used 6.2 vCPU-hours."]}}